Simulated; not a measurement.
{"property": "core-level binding energies and their shifts (XPS)", "surface": "amorphous SiO₂ with 4.1 OH per nm²", "species": "What this step leaves on the surface.", "step": "Later ligand exchange, on amorphous SiO₂ with 4.1 OH per nm²: first Si₂Cl₆ binds at O–H and loses Cl as HCl; and in this step the grafted group loses Cl as HCl to another O–H", "equation": "O–H* + O–Si(SiCl₃)Cl₂* → (O)₂Si(SiCl₃)Cl* + HCl", "notation": "A star marks what is bound to the surface. The atoms before a grafted atom count the surface's hydrogens that its ligands have taken, and it may be bonded to more. SiCl₃ is trichlorosilyl.", "molecules": ["Si₂Cl₆, hexachlorodisilane (HCDS)", "HCl, hydrogen chloride"], "structure_from": "r²SCAN+rVV10 in our DFT code relaxed it, after a search with a learned potential. Nothing here shows that the step occurs, and the product may have lower forms.", "series": ["Core levels after a step on several surfaces: first Si₂Cl₆ binds at X–H and loses Cl as HCl; and in this step the grafted group loses Cl as HCl to another X–H, changing the surface", "Core levels after a step on amorphous SiO₂ with 4.1 OH per nm²: first a precursor of Si binds at O–H and loses Cl as HCl; and in this step the grafted group loses Cl as HCl to another O–H, changing the rest of the precursor", "Core levels after a step on amorphous SiO₂ with 4.1 OH per nm²: Si₂Cl₆ loses one Cl after another, the first as it arrives from the gas, changing the number of ligands already lost"], "slab": "The slab was cut from a glass that the learned potential PET-MAD-S 1.6 quenched from the melt, and that r²SCAN+rVV10 relaxed to zero stress. Its lower part is held, and the cut bonds there are capped with H or OH. That potential chose which silanols to condense, and annealed the top, and r²SCAN+rVV10 then chose among several forms. Here its cell has 60 O, 31 Si, 10 H and 4 Cl in all, on 1.45 nm², which makes 0.69 of the added species per nm². This is one patch of 1.5 nm² of one glass, whose sites differ from each other and from other patches'. It has strained small rings, and hollows about 5 Å deep. The clean face is metastable, as a rearranged form of a slab of 101 atoms lies about 1.6 eV lower in r²SCAN+rVV10.", "definition": "A binding energy is the energy that takes one electron out of that atom's core shell, with the other electrons relaxed and the nuclei held, as in the main line of an X-ray photoelectron spectrum (XPS). It counts from the clean face's vacuum level, with the substrate's own lines held where they are on the clean face, as spectra are aligned in practice. A measured spectrum counts from the sample's Fermi level, and so lies several eV lower, so it's the distances between the lines here, the substrate's included, that compare with one. A shift is this line less the other, so that a positive one is a higher binding energy. Its initial-state part is the change in the depth of the shell's Kohn–Sham level without a hole, and its final-state part is the rest, which is negative where the hole is better screened. Satellites, multiplets and vibrations are left out.", "method": "Plane-wave PAW DFT in VASP 6.6.1, in r²SCAN, HSE06 and PBEsol, all on that one structure, with a cutoff of 450 eV, real-space projectors, Gaussian smearing of 0.05 eV, the Γ point, and the Coulomb kernel cut off across the vacuum. The PAW files are O, Si_GW, H and Cl_GW. Each energy is the difference of two self-consistent total energies, with and without the hole (ΔSCF). The hole is spherical and has no spin, and the rest of the core is frozen. The runs have no spin. The electron leaves the slab. Our own classical correction turns the thin slab, with a hole in every cell, into a thick solid with one hole. It treats the hole as a charge in a layered dielectric (after Komsa and Pasquarello, Phys. Rev. Lett. 110, 095505, 2013), whose permittivity is the slab's own answer to a field in r²SCAN. With a hole the bands' fillings are held, with few or no empty bands, so VASP's warnings of too few bands and of their order are expected. The energy is minimised until a step gains under 3 meV, or for at most 16 steps (twice, if those still gain over 30), in PBEsol from the ground state's orbitals, and then in each other functional from the last one's. That aims at the state which grows out of the ground state, though where the hole pulls an empty level down, electrons can drift into it. Charges are Bader's, from critic2, and count the hole's own. They're only a rough guide to a shift, since a hole makes its atom's basin swell, and the border between two atoms of one element moves easily. So a species' gain of Bader electrons overstates what the hole draws from the slab, most of all where its atom is bonded to the surface. A bond here is a distance within about 0.4 Å of the sum of two covalent radii. For H that is 0.3 Å, so a line's fragment may be named without an H that bridges to the surface.", "scale": "The calculation gives only differences, so each functional is made to match one measured line of each element, which no shift depends on: Si 2p3/2 at 107.1 eV in SiH4 gas (our estimate from the 107.3 eV that Ozaki et al., 2016 give for Si 2p, which we take for the doublet's centre); Cl 2p3/2 at 207.39 eV in HCl gas (as given by Beach, 1985); O 1s at 539.9 eV in H2O gas (as given by Ozaki et al., 2016).", "known_errors": "Our lab check was on OH, water and small molecules on oxides, half of them on TiO₂. r²SCAN missed 14 measured shifts between two lines of one element in one sample by 0.30 eV on average, or 11% of their mean size (HSE06 by 0.31 eV and PBEsol by 0.29 eV), and by 1.1 at most, and had the right sign in 14 of the 14 of 0.2 eV or more. It missed 4 distances between lines of unlike elements by 0.34 eV on average, or 0.16% (HSE06 by 0.26 eV and PBEsol by 0.53 eV), and by 0.5 at most. That met our own marks. It had no case like this one, with such a species on this sort of substrate, so these values' errors may be larger. On the molecules by which we chose the PAW files, r²SCAN's shifts differed on average from those of all-electron PySCF, whose whole core relaxes, by 0.18 eV for Si (7%; 6 molecules; 0.11 eV in the final-state part alone), 0.09 eV for Cl (3%; 7 molecules; 0.03 eV in the final-state part alone) and 0.03 eV for O (2%; 8 molecules; 0.05 eV in the final-state part alone). In tests on a few insulators and semiconductors, a line moved by 0.03 eV on average and 0.16 at most with the holes twice as far apart, at the same coverage (21 holes, in PBEsol); by 0.03 eV on average and 0.10 at most with a thicker slab (9 holes, in PBEsol); by 0.01 eV on average and 0.08 at most with a finer k-mesh (15 holes, in PBEsol); by 0.03 eV on average and 0.13 at most with a cutoff of 600 eV and exact projectors (9 holes, in r²SCAN). Between our thin slabs of one compound, the distance of the substrate's own lines from each other varies by up to about 0.4 eV (0.7 in SrTiO₃). No shift of a surface species from a free molecule was checked against measurements, and such a one also has the error of the face's vacuum level. The lines are for this coverage, and include the field of the species in the other cells. In three PBEsol tests outside metals, a quarter of the coverage moved a line by 0.14 to 0.37 eV, or 14 to 27% of the species' change to the vacuum level. A line also depends on its structure: bonds 0.02 Å shorter moved one molecule's Hf 4f by 0.22 eV.", "substrate": {"about": "Its own lines are of a hole on one atom near the clean slab's middle, which is only 5 Å under its outermost atoms, moved by their initial-state shifts to the mean of that element's atoms there.", "binding_energy_eV": {"Si 2p3/2": {"r²SCAN": 108.86, "HSE06": 108.91, "PBEsol": 108.59}, "O 1s": {"r²SCAN": 538.2, "HSE06": 538.17, "PBEsol": 538.16}}, "standard_deviation_of_those_atoms'_levels_in_r²SCAN_eV": {"Si": 0.18, "O": 0.16}, "electronic_permittivity_in_the_slab's_middle_in_r²SCAN": 2.3, "change_of_the_vacuum_level_from_the_clean_face's_in_r²SCAN_eV": 0.02}, "lines": [{"line": "Si 2p3/2", "atom": "Si1", "which_is": "Si in Cl4Si2, bonded to Cl and Si, and to 2 O of the surface", "atoms_like_it_with_itself": 1, "bond_lengths_ang": {"Cl": [2.04], "Si": [2.34], "surface O": [1.64, 1.64]}, "height_over_the_clean_face's_outermost_heavy_atom_ang": 0.1, "binding_energy_eV": {"r²SCAN": 108.55, "HSE06": 108.66, "PBEsol": 108.36}, "shifts": [{"from": "the substrate's own line", "eV": {"r²SCAN": -0.31, "HSE06": -0.26, "PBEsol": -0.23}, "initial-state_part_in_r²SCAN_eV": 0.17, "final-state_part_in_r²SCAN_eV": -0.48}, {"from": "free Si2Cl6's Si bonded to 3 Cl and Si", "eV": {"r²SCAN": -0.64, "HSE06": -0.64, "PBEsol": -0.69}, "initial-state_part_in_r²SCAN_eV": -0.3, "final-state_part_in_r²SCAN_eV": -0.34}], "in_r²SCAN": {"bader_charge_without_and_with_the_hole_e": [2.51, 1.95], "species'_gain_of_bader_electrons_with_the_hole": 0.38, "correction_for_the_hole's_images_already_included_eV": 2.39}}, {"line": "Cl 2p3/2", "atom": "Cl2", "which_is": "Cl in Cl4Si2, bonded to Si", "atoms_like_it_with_itself": 4, "bond_lengths_ang": {"Si": [2.04]}, "height_over_the_clean_face's_outermost_heavy_atom_ang": 2.2, "binding_energy_eV": {"r²SCAN": 205.74, "HSE06": 205.75, "PBEsol": 205.67}, "shifts": [{"from": "free Si2Cl6's Cl bonded to Si", "eV": {"r²SCAN": -0.72, "HSE06": -0.71, "PBEsol": -0.75}, "initial-state_part_in_r²SCAN_eV": -0.21, "final-state_part_in_r²SCAN_eV": -0.51}], "in_r²SCAN": {"bader_charge_without_and_with_the_hole_e": [-0.73, 0.03], "species'_gain_of_bader_electrons_with_the_hole": 0.08, "range_of_the_like_atoms'_initial-state_shifts_from_this_one_eV": [-0.17, 0.01], "correction_for_the_hole's_images_already_included_eV": 2.5}}, {"line": "Si 2p3/2", "atom": "Si3", "which_is": "Si in Cl4Si2, bonded to 3 Cl and Si", "atoms_like_it_with_itself": 1, "bond_lengths_ang": {"Cl": [2.04, 2.04, 2.04], "Si": [2.34]}, "height_over_the_clean_face's_outermost_heavy_atom_ang": 0.4, "binding_energy_eV": {"r²SCAN": 108.43, "HSE06": 108.55, "PBEsol": 108.26}, "shifts": [{"from": "the substrate's own line", "eV": {"r²SCAN": -0.43, "HSE06": -0.36, "PBEsol": -0.32}, "initial-state_part_in_r²SCAN_eV": 0.26, "final-state_part_in_r²SCAN_eV": -0.69}, {"from": "free Si2Cl6's Si bonded to 3 Cl and Si", "eV": {"r²SCAN": -0.76, "HSE06": -0.75, "PBEsol": -0.79}, "initial-state_part_in_r²SCAN_eV": -0.22, "final-state_part_in_r²SCAN_eV": -0.54}], "in_r²SCAN": {"bader_charge_without_and_with_the_hole_e": [2.05, 1.37], "species'_gain_of_bader_electrons_with_the_hole": 0.1, "correction_for_the_hole's_images_already_included_eV": 2.41}}, {"line": "O 1s", "atom": "O4", "which_is": "surface O bonded to Si, and to Si of the species", "atoms_like_it_with_itself": 2, "bond_lengths_ang": {"Si": [1.63], "species Si": [1.64]}, "height_over_the_clean_face's_outermost_heavy_atom_ang": -0.5, "binding_energy_eV": {"r²SCAN": 538.18, "HSE06": 538.16, "PBEsol": 538.15}, "shifts": [{"from": "the substrate's own line", "eV": {"r²SCAN": -0.03, "HSE06": -0.01, "PBEsol": -0.01}, "initial-state_part_in_r²SCAN_eV": 0.17, "final-state_part_in_r²SCAN_eV": -0.2}], "in_r²SCAN": {"bader_charge_without_and_with_the_hole_e": [-1.61, -0.91], "range_of_the_like_atoms'_initial-state_shifts_from_this_one_eV": [0.0, 0.1], "correction_for_the_hole's_images_already_included_eV": 2.32}}], "agreement_of_the_functionals": {"shifts_whose_sign_they_agree_on": 5, "shifts_whose_sign_they_disagree_on": 0, "other_shifts_within_0.1_eV_of_zero_in_one_or_more": 1, "their_mean_span": "0.06 eV, or 12% of the shifts' mean size"}, "clean_face's_top_atoms'_binding_energies_in_r²SCAN_eV": ["O bonded to H and Si, 0.0 Å deep: 537.80", "O bonded to H and Si, 0.4 Å deep: 538.92", "Si bonded to 4 O, 1.7 Å deep: 108.88", "O bonded to 2 Si, 2.8 Å deep: 538.15"], "structure": {"about": "In Å, with z along the outward normal. The atoms with lines are numbered, and the rest of the species and the slab's nearest atoms follow.", "cell_ang": [[12.048, 0.0, 0.0], [-0.184, 12.041, 0.0], [0.0, 0.0, 23.0]], "atoms": ["Si1 0.00 0.00 0.00", "Cl2 2.95 0.19 2.08", "Si3 2.24 -0.61 0.34", "O4 -0.72 -1.35 -0.58", "Cl 2.35 -2.64 0.46", "Cl 3.43 0.02 -1.19", "Cl -0.91 0.40 1.78", "Si -1.63 -2.06 -1.74", "O -0.02 1.39 -0.87", "O -1.33 -1.10 -2.98", "O -3.20 -1.98 -1.36", "O -1.27 -3.62 -2.11", "Si -0.54 2.82 -1.46", "O 1.84 1.41 -3.76", "O 1.97 -1.27 -4.09", "O 4.77 -4.43 -1.35"]}, "run_times": ["the ground state of a slab in VASP, in PBEsol and then r²SCAN and then HSE06, with its answer to a field (105 atoms): 651 s on 16 vCPUs (AMD EPYC).", "a core hole of a slab in VASP, in PBEsol and then r²SCAN and then HSE06, 4 runs (105 atoms): 387 to 518 s each on 16 vCPUs (AMD EPYC, Intel Xeon)."]}